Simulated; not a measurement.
{"property": "hyperfine couplings of a paramagnetic defect, as ESR and ENDOR would see them", "host": "β-Ga₂O₃", "formula": "Ga2O3", "defect": "Rh on a site of Ga", "symbol": "Rh_Ga", "charge": 2, "spin_S": "1", "lies_on": "site 2 of Ga's 2 kinds (6 O at a mean 2.00 Å in the crystal)", "method": "Every coupling is calculated by DFT, and not measured, in the plane-wave PAW program VASP 6.6.1 (a patched build), with the tensors as in Szász, Hornos, Marsman and Gali (Phys. Rev. B 88, 075202). Each is under its method's name: the screened hybrid HSE06; DD-PBE0, an unscreened hybrid with a share of 1/ε∞ = 0.265 of exact exchange (with ε∞ from r²SCAN in our DFT code); the meta-GGA r²SCAN; or the GGA PBEsol. With less exact exchange a trapped carrier tends to spread further. The cell has 170 sites, on r²SCAN's lattice from our DFT code, with the Γ point alone, a cutoff of 405 eV and the PAW files Ga_d_GW, O and Rh_sv_GW. The starting structure and the spin came from an earlier search over sites, shapes and spins, in r²SCAN and HSE06 in our DFT code. HSE06 relaxed it at that spin, aiming at forces under 0.05 eV/Å. Each method was then made self-consistent at that one structure and spin, from HSE06's orbitals. The contact term includes VASP's perturbative term for the core's polarisation at O and Rh, which VASP finds with a GGA's potential in every method. It leaves out the frozen core's polarisation at Ga. No zero-field splitting is given, since this method can't give one for spins on heavier atoms or on separate anions. The calculation is scalar-relativistic, with no spin–orbit coupling, and so has no g shift and no orbital term. It has no vibrations either. Nuclear spins, moments and abundances are from EasySpin's table, after Stone (IAEA INDC(NDS)-0658 and 0650).", "lab_check": "For transition-metal guests' own nuclei, the method missed its check against 28 measured couplings: HSE06's median error in a coupling's size was 39%, with 8 within 30%. DD-PBE0's was 39%, r²SCAN's 51% and PBEsol's 48%. Even the 16 d³ and d⁵ ions of V to Fe, which have little orbital moment, were all too small in size in HSE06, by 30 to 57%. The 5 d⁷ and d⁸ ions of Co, Ni and Cu, whose orbital term is left out, were all too large, by 15 to 216%. For nuclei other than transition-metal guests' own, the method passed its check against 73 measured couplings of 45 centres: HSE06's median error in a coupling's size was 7%, with 65 within 30%. DD-PBE0's was 7%, r²SCAN's 10% and PBEsol's 19%. HSE06's median error in 16 measured quadrupole couplings' sizes was 8%, and 58 of 71 centres had the point group of their source's model. Signs weren't checked, and many of the measured values were read from abstracts or from others' tables. Another 8 measured centres have no finished calculation.", "known_error": "In tests in HSE06 on a few centres, the largest coupling of the atom with the most spin changed by up to 7% in a cell twice as large (5 centres, in SiC, AlN, Si₃N₄ and HfO₂), by up to 3% with a higher cutoff and finer grids (9 centres), and by under 1% when relaxed further (10). In the first two of those tests, weaker couplings changed by up to 11% and 6%. All of those were at the Γ point. For five more centres in smaller cells of InGaZnO₄, In₂O₃ and ZnO, three of them at a mean-value point, the higher cutoff and finer grids changed none by over 4%. In narrower gaps the spin reaches further, and the errors are larger: for Se⁺ in Si, in PBEsol, 512 sites on a mesh changed the nearest Si's coupling by about 20%, and a weaker one by over a factor of two. Each PAW file was tested on a few small radicals or free ions, against all-electron X2C in PySCF in the same functional, with the coupling's operator by our own code. Each isotope below has VASP's error in a for the worst test with s-like spin, and for the worst with pure p or d spin, whose a comes from polarisation alone, where there was such a test. Those errors are percentages of the all-electron HSE06 value, and a positive one lies on the side away from zero. With p or d spin, much of r²SCAN's and PBEsol's difference from HSE06 in a is this error in the core's treatment, so b and the atoms' spins compare the functionals more fairly. The field gradients weren't tested in that way. Quadrupole couplings of B, Zn, Ga, Ge and In may be somewhat off. Searching 47 defects again, with three times the random moves, found a state that was over 0.1 eV lower at 5 of their 154 stable charges (3%), all in oxides.", "definitions": "Couplings are for H = S·A·I, with the state's whole spin S, and include the sign of the isotope's magnetic moment. The isotropic part a is the contact term. The axial part b is half of the dipolar principal value of largest size, so an axial tensor has a + 2b along its axis and a − b across it. At g = 2, 28.0 MHz splits a line by 1 mT. Vzz is the electric field gradient's principal value of largest size, and η is |Vxx − Vyy|/|Vzz|. In the methods other than HSE06, b and Vzz are from the principal values whose axes lie nearest to HSE06's. An atom's spin is the net spin, in electrons, of all the space that is nearer to it than to any other atom, so a vacancy's is shared among its neighbours. The parts by angular momentum are those within its PAW sphere, which misses much of a diffuse orbital and can take in some of a neighbour's. Places are in Å from the defect's middle. They and the axes are in the Cartesian frame of the primitive cell below. A small v is a vacancy.", "notes": ["Spin lies in the d shell of Rh. Except in high-spin d⁵ and octahedral d³, the missing orbital term can change its couplings by up to a factor of three, or even their sign."], "structure_in_HSE06": {"in_words": "One Rh lies on a 6-fold site of Ga, with 6 O at 1.91 to 2.01 Å.", "atoms_as_element_x_y_z_spin": ["Rh 0.00 0.00 0.00 1.08", "O 0.28 1.47 -1.18 0.25", "O 0.29 -1.47 -1.18 0.25", "O -1.88 0.00 -0.34 0.19", "O 1.86 0.00 0.57 0.06", "O -0.17 -1.50 1.33 0.01", "O -0.17 1.50 1.33 0.01"]}, "spin_on_all_atoms_by_element": {"HSE06": {"Ga": 0.0, "O": 0.92, "Rh": 1.08}, "DD-PBE0": {"Ga": 0.0, "O": 0.91, "Rh": 1.09}, "r²SCAN": {"Ga": 0.0, "O": 1.0, "Rh": 0.99}, "PBEsol": {"Ga": 0.02, "O": 1.08, "Rh": 0.9}}, "isotopes": {"¹⁰³Rh": {"I": "1/2", "γ/2π_MHz/T": -1.348, "natural_abundance_percent": 100.0, "tests_on_radicals": {"with pure d spin": {"all_electron_a_in_HSE06_MHz": 95.3, "VASP's_error_percent": {"HSE06": 2, "r²SCAN": 7, "PBEsol": 1}}}}, "¹⁷O": {"I": "5/2", "γ/2π_MHz/T": -5.774, "Q_barn": -0.0256, "natural_abundance_percent": 0.038, "tests_on_radicals": {"with s-like spin": {"all_electron_a_in_HSE06_MHz": -275, "VASP's_error_percent": {"HSE06": 3, "r²SCAN": 15, "PBEsol": 6}}, "with pure p spin": {"all_electron_a_in_HSE06_MHz": -58.8, "VASP's_error_percent": {"HSE06": 5, "r²SCAN": 69, "PBEsol": 19}}, "VASP's_error_in_b_in_HSE06_percent": 2}}, "⁶⁹Ga": {"I": "3/2", "γ/2π_MHz/T": 10.248, "Q_barn": 0.171, "natural_abundance_percent": 60.108, "tests_on_radicals": {"with s-like spin": {"all_electron_a_in_HSE06_MHz": 1783, "VASP's_error_percent": {"HSE06": -1, "r²SCAN": -3, "PBEsol": 0}}, "with pure p spin": {"all_electron_a_in_HSE06_MHz": -310, "VASP's_error_percent": {"HSE06": 22, "r²SCAN": 31, "PBEsol": 5}}, "VASP's_error_in_b_in_HSE06_percent": -2}}}, "about_the_shells": "No symmetry was imposed on the runs. The approximate point group has those of the crystal's operations that keep the nearby atoms within 0.07 Å (0.2 Å in a flexible network, if its bonds match), and the main spins and their couplings within 15%, in HSE06 or on a mesh if one was run. Spins and tensors are averaged over it, since the supercell and its k-point often have less symmetry than the defect. Where they split like nuclei by more than that, the group found is too low. A shell is the nuclei of one element that lie about as far from the defect's middle and whose principal values match within about 5% of the largest, by symmetry or by chance. Its values are their mean, and its place, neighbours and axis are those of one of them. Only the defect's own atoms, those with the most spin and the most strongly coupled are given, and none that lies nearly as close to the defect's image in the next cell. The values are for one frozen structure, whose spin can be gathered on fewer atoms than ESR finds. A real centre that hops or tunnels between like distortions shows their average, and one on another of the host's sites may differ.", "approximate_point_group": "Cs", "shells": [{"nucleus": "¹⁰³Rh", "count": 1, "role": "the defect's own and the one with the most spin in HSE06", "place_Å": "0.00 0.00 0.00", "neighbours": "6 O at 1.91 to 2.01 Å", "spin_on_each_atom": {"HSE06": 1.079, "DD-PBE0": 1.092, "r²SCAN": 0.995, "PBEsol": 0.904}, "spin_in_its_sphere_in_HSE06": {"s": 0.003, "p": 0.001, "d": 1.073}, "isotropic_a_MHz": {"HSE06": 35.8, "DD-PBE0": 37.7, "r²SCAN": 31.5, "PBEsol": 21.5}, "core's_part_of_a_in_HSE06_MHz": 11.8, "axial_b_MHz": {"HSE06": -10.1, "DD-PBE0": -10.2, "r²SCAN": -8.84, "PBEsol": -8.61}, "principal_values_in_HSE06_MHz": [46.7, 45.2, 15.6], "axis_of_b_in_HSE06": "1.00 0.00 0.08"}, {"nucleus": "¹⁷O", "count": 2, "place_Å": "0.29 -1.47 -1.18", "from_the_nearest_atom_with_the_most_spin_Å": 1.91, "neighbours": "1 Rh at 1.91 Å and 2 Ga at 1.91 to 2.05 Å", "spin_on_each_atom": {"HSE06": 0.247, "DD-PBE0": 0.248, "r²SCAN": 0.219, "PBEsol": 0.214}, "spin_in_its_sphere_in_HSE06": {"s": 0.005, "p": 0.207}, "isotropic_a_MHz": {"HSE06": -13.8, "DD-PBE0": -14.0, "r²SCAN": -16.5, "PBEsol": -6.76}, "core's_part_of_a_in_HSE06_MHz": 17.4, "axial_b_MHz": {"HSE06": -21.0, "DD-PBE0": -21.3, "r²SCAN": -18.3, "PBEsol": -17.0}, "principal_values_in_HSE06_MHz": [-55.9, 7.67, 6.85], "axis_of_b_in_HSE06": "0.99 0.10 0.09", "quadrupole_coupling_eQVzz/h_MHz": {"HSE06": -4.15, "DD-PBE0": -4.13, "r²SCAN": -4.28, "PBEsol": -4.15}, "η_in_HSE06": 0.27}, {"nucleus": "¹⁷O", "count": 1, "place_Å": "-1.88 0.00 -0.34", "from_the_nearest_atom_with_the_most_spin_Å": 1.91, "neighbours": "1 Rh at 1.91 Å and 2 Ga at 1.91 Å", "spin_on_each_atom": {"HSE06": 0.192, "DD-PBE0": 0.189, "r²SCAN": 0.205, "PBEsol": 0.209}, "spin_in_its_sphere_in_HSE06": {"s": 0.004, "p": 0.159}, "isotropic_a_MHz": {"HSE06": -11.0, "DD-PBE0": -11.1, "r²SCAN": -15.9, "PBEsol": -6.86}, "core's_part_of_a_in_HSE06_MHz": 13.5, "axial_b_MHz": {"HSE06": -13.2, "DD-PBE0": -13.1, "r²SCAN": -13.3, "PBEsol": -13.3}, "principal_values_in_HSE06_MHz": [-37.3, 5.47, -1.09], "axis_of_b_in_HSE06": "0.00 0.00 1.00", "quadrupole_coupling_eQVzz/h_MHz": {"HSE06": 5.03, "DD-PBE0": 5.06, "r²SCAN": 4.75, "PBEsol": 4.68}, "η_in_HSE06": 0.91}, {"nucleus": "⁶⁹Ga", "count": 2, "place_Å": "-0.11 -1.52 -3.05", "from_the_nearest_atom_with_the_most_spin_Å": 3.41, "neighbours": "4 O at 1.81 to 1.91 Å", "spin_on_each_atom": {"HSE06": -0.001, "DD-PBE0": -0.001, "r²SCAN": -0.001, "PBEsol": 0.001}, "spin_in_its_sphere_in_HSE06": {"s": -0.002, "p": -0.002, "d": 0.003}, "isotropic_a_MHz": {"HSE06": -14.8, "DD-PBE0": -14.7, "r²SCAN": -15.5, "PBEsol": -12.0}, "axial_b_MHz": {"HSE06": 0.82, "DD-PBE0": 0.82, "r²SCAN": 0.81, "PBEsol": 0.91}, "principal_values_in_HSE06_MHz": [-15.8, -15.4, -13.1], "axis_of_b_in_HSE06": "-0.19 0.15 0.97", "quadrupole_coupling_eQVzz/h_MHz": {"HSE06": 28.4, "DD-PBE0": 28.6, "r²SCAN": 26.5, "PBEsol": 25.9}, "η_in_HSE06": 0.1}, {"nucleus": "⁶⁹Ga", "count": 2, "place_Å": "-2.93 -1.56 -0.65", "from_the_nearest_atom_with_the_most_spin_Å": 3.38, "neighbours": "4 O at 1.81 to 1.91 Å", "spin_on_each_atom": {"HSE06": 0.001, "DD-PBE0": 0.001, "r²SCAN": 0.001, "PBEsol": 0.003}, "spin_in_its_sphere_in_HSE06": {"s": -0.001, "d": 0.003}, "isotropic_a_MHz": {"HSE06": -11.1, "DD-PBE0": -11.0, "r²SCAN": -11.2, "PBEsol": -6.75}, "axial_b_MHz": {"HSE06": 1.2, "DD-PBE0": 1.19, "r²SCAN": 1.26, "PBEsol": 1.34}, "principal_values_in_HSE06_MHz": [-12.4, -12.2, -8.73], "axis_of_b_in_HSE06": "0.70 0.69 0.18", "quadrupole_coupling_eQVzz/h_MHz": {"HSE06": 30.9, "DD-PBE0": 31.0, "r²SCAN": 29.7, "PBEsol": 29.2}, "η_in_HSE06": 0.81}, {"nucleus": "⁶⁹Ga", "count": 2, "place_Å": "0.00 -3.12 0.00", "from_the_nearest_atom_with_the_most_spin_Å": 3.12, "neighbours": "6 O at 1.91 to 2.10 Å", "spin_on_each_atom": {"HSE06": -0.003, "DD-PBE0": -0.003, "r²SCAN": -0.003, "PBEsol": -0.002}, "spin_in_its_sphere_in_HSE06": {"s": -0.001, "p": -0.002}, "isotropic_a_MHz": {"HSE06": -11.5, "DD-PBE0": -11.3, "r²SCAN": -13.7, "PBEsol": -12.6}, "axial_b_MHz": {"HSE06": 0.34, "DD-PBE0": 0.34, "r²SCAN": 0.31, "PBEsol": 0.29}, "principal_values_in_HSE06_MHz": [-11.9, -11.8, -10.8], "axis_of_b_in_HSE06": "-0.04 0.99 0.16", "quadrupole_coupling_eQVzz/h_MHz": {"HSE06": 16.2, "DD-PBE0": 16.3, "r²SCAN": 15.3, "PBEsol": 15.1}, "η_in_HSE06": 0.44}, {"nucleus": "¹⁷O", "count": 1, "place_Å": "1.86 0.00 0.57", "from_the_nearest_atom_with_the_most_spin_Å": 1.94, "neighbours": "3 Ga at 1.93 to 2.18 Å and 1 Rh at 1.94 Å", "spin_on_each_atom": {"HSE06": 0.062, "DD-PBE0": 0.061, "r²SCAN": 0.074, "PBEsol": 0.076}, "spin_in_its_sphere_in_HSE06": {"s": 0.001, "p": 0.045}, "isotropic_a_MHz": {"HSE06": -2.23, "DD-PBE0": -2.27, "r²SCAN": -4.73, "PBEsol": -1.38}, "core's_part_of_a_in_HSE06_MHz": 3.88, "axial_b_MHz": {"HSE06": 3.83, "DD-PBE0": 3.82, "r²SCAN": 3.67, "PBEsol": 3.56}, "principal_values_in_HSE06_MHz": [-7.1, 5.44, -5.02], "axis_of_b_in_HSE06": "0.75 0.00 0.66", "quadrupole_coupling_eQVzz/h_MHz": {"HSE06": -4.47, "DD-PBE0": -4.51, "r²SCAN": -4.0, "PBEsol": -3.66}, "η_in_HSE06": 0.63}, {"nucleus": "¹⁷O", "count": 2, "place_Å": "-0.17 1.50 1.33", "from_the_nearest_atom_with_the_most_spin_Å": 2.01, "neighbours": "3 Ga at 1.92 to 2.10 Å and 1 Rh at 2.01 Å", "spin_on_each_atom": {"HSE06": 0.012, "DD-PBE0": 0.011, "r²SCAN": 0.019, "PBEsol": 0.024}, "spin_in_its_sphere_in_HSE06": {"p": 0.007}, "isotropic_a_MHz": {"HSE06": 0.34, "DD-PBE0": 0.34, "r²SCAN": -0.84, "PBEsol": 0.19}, "core's_part_of_a_in_HSE06_MHz": 0.69, "axial_b_MHz": {"HSE06": -2.71, "DD-PBE0": -2.68, "r²SCAN": -2.87, "PBEsol": -2.7}, "principal_values_in_HSE06_MHz": [-5.09, 4.15, 1.95], "axis_of_b_in_HSE06": "0.99 -0.10 0.06", "quadrupole_coupling_eQVzz/h_MHz": {"HSE06": -4.04, "DD-PBE0": -4.06, "r²SCAN": -3.66, "PBEsol": -3.44}, "η_in_HSE06": 0.57}], "agreement_between_methods": {"about": "Each is against HSE06. The overlap is 1 − Σ|s − s′|/Σ(|s| + |s′|) over all atoms, and is 1 where their spins are the same. The counts and the mean are over the shells above that have a principal value of 5 MHz or more in HSE06, and the mean is of the changes' sizes, in the principal value whose axis lies nearest to that of HSE06's largest. DD-PBE0 has nearly HSE06's share of exact exchange in this host, so their agreement is little test.", "DD-PBE0": {"overlap_of_the_atoms'_spins": 0.99, "shells_with_the_same_sign_of_a": "8 of 8", "same_strongest_shell": true, "mean_change_in_the_largest_principal_value_percent": 1}, "r²SCAN": {"overlap_of_the_atoms'_spins": 0.93, "shells_with_the_same_sign_of_a": "7 of 8", "same_strongest_shell": true, "mean_change_in_the_largest_principal_value_percent": 15}, "PBEsol": {"overlap_of_the_atoms'_spins": 0.88, "shells_with_the_same_sign_of_a": "8 of 8", "same_strongest_shell": true, "mean_change_in_the_largest_principal_value_percent": 18}}, "host_crystal": {"space_group": "C2/m", "primitive_cell_Å": ["0.0000 3.0398 0.0000", "-1.3888 0.0000 5.6410", "6.1283 -1.5199 0.0022"], "supercell_matrix": [[-2, -2, -1], [-4, 1, 0], [1, -1, -2]], "nearest_image_Å": 12.6}, "run_times": ["a rough start in PBEsol or PBEsol+U, an HSE06 relaxation, and the couplings in HSE06 and then in the three other methods, in VASP (170 atoms): 8,917 s on 32 vCPUs (Intel Xeon)."]}